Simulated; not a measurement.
{"formula": "Cu2MgSiS4", "space_group": "I-42m", "property": "point defect", "of": {"defect": "interstitial H"}, "method": {"name": "r²SCAN supercell at one k-point, searched from several starting structures in PBEsol, corrected for its size, and set against HSE06's band edges", "program": "VASP 6.6.1, with our DFT code for the band edges and the permittivity, and pydefect 0.10.1 for the correction", "known_error": "Hydrogen's levels were 0.07 eV from measured ones on average in eight semiconductors; formation energies were 0.5 eV off for Schottky and Frenkel pairs, nearly all in halides, and a like calculation of neutral oxygen vacancies was 0.8 eV off."}, "notes": ["Charges from +1 to −1 were calculated, in a supercell of 48 atoms whose images lie 9.9 Å apart. There, at one mean-value k-point, away from Γ, VASP relaxed eleven defect structures with PBEsol, and then, with r²SCAN, the best at each charge that the defect held. A relaxation stops, often at its first step in the second functional, once it is predicted to gain under 4 meV more in the first or 8 meV in the second, and that gain is counted. One that runs out of steps may have up to 50 meV left. The size correction (after Kumagai and Oba) uses a static permittivity of 8.2.", "H₂ is taken as no richer than at 1000 K and 1 bar, and all else is at 0 K. Steam and hydrogen's other gaseous compounds are counted only as solids at 0 K, so in a crystal that hydrogen reduces easily the true formation energy is higher.", "Only its likeliest places were calculated, so a lower one may have been missed. Only the nearest neighbours are listed, so longer bonds may be left out. HSE06 often makes so wide a gap too narrow, by a few tenths of an eV or, in the widest, by over 2 eV, so levels may lie further from one edge or both than is given, and one just inside the true gap may be missed. The edges' error also passes into the formation energies of charged states, and of those with a shallow or localised carrier.", "The remaining notes are on the crystal's structure and ground state.", "r²SCAN puts Cu's and Ag's filled d levels too high, so such a compound's gap is typically 0.6 to 1.1 eV too narrow, and can close."], "values": {"host_band_gap_eV": 2.98, "stable_charges": [1, -1], "transition_levels": [{"charges": "+1/-1", "above_valence_band_eV": 1.28, "below_conduction_band_eV": 1.7}], "formation_energy_with_fermi_level_at_valence_band_top_eV": {"+1": 0.83, "-1": 3.39}, "formation_energy_with_fermi_level_in_mid_gap_eV": 1.9, "growth_for_these_energies": {"favours_the_defect": "most", "chemical_potentials_from_elements_at_0_K_eV": {"H": -0.71}, "in_equilibrium_with": ["H₂ gas at 1000 K and 1 bar"]}}, "structure": {"cell": {"a": 5.391, "c": 10.228}, "sites": [["Cu", "4d", 0, 0.5, 0.25], ["Mg", "2a", 0, 0, 0], ["Si", "2b", 0, 0, 0.5], ["S", "8i", 0.2249, 0.2249, 0.3742]], "relaxed_in": "r²SCAN", "starting_structure": "a calculated one from the Open Quantum Materials Database"}, "ground_state": {"method": "r²SCAN", "program": "our DFT code", "energy_above_hull_meV_per_atom": 3, "magnetic_order": "none"}, "notes_on_the_results": {"notes": ["Aligned by the mean electrostatic potential, HSE06's valence-band top lies 0.78 eV below r²SCAN's, and its conduction-band bottom 0.07 eV above r²SCAN's, whose gap is 2.13 eV with the supercell's settings. Unless it is said below, a deep level stays put while those edges move, so its depth changes by that edge's shift.", "The level (+1/−1) takes more than one electron at once (negative U), and there the charge 0 lies 0.26 eV higher with its hole self-trapped (and its self-interaction taken out).", "At a charge of +1, it has 1 S at 1.36 Å. At a charge of −1, it has 1 Si at 1.53 Å and 1 Mg at 2.02 Å.", "The following capture's numbers are only for information, and aren't settled, since one of its two states is never stable. At a charge of 0 the defect can capture an electron from the conduction-band bottom, which frees 1.96 eV. The atoms then move, by 9.1 amu^½ Å in mass-weighted distance, and give 0.83 eV to phonons, so the emission peaks at 1.12 eV. Of that relaxation, 0.10 eV is the correction for the cell's size, mostly for the ions' polarisation beyond it. The motion and its forces are only those within the cell. By the forces that set off that motion, the phonons' mean energy is 45 meV, and so the Huang–Rhys factor is 19. That makes the band 0.46 eV wide at half its height in the cold, and 0.54 eV at 300 K. The two states' parabolas cross 0.38 eV up, which is the classical barrier to capture without light. Any error in HSE06's gap passes into these energies. This capture is at the level (0/−1), 1.02 eV above the valence-band top and 1.96 eV below the conduction-band bottom. That isn't among the levels above, since the state at a charge of 0 misses being stable by 0.26 eV where it comes nearest. In that state the hole traps itself. It is shared by two Cu, which close from 3.98 to 2.99 Å and hold 33% of its orbital each. A bond breaks between one H and one Si, which part from 1.53 to 2.73 Å.", "With the Fermi level at the valence-band top, the formation energy is 2.37 eV at a charge of 0. By these runs that charge is never stable."]}, "run_times": {"this_property": ["Our DFT code, r²SCAN single point (8 atoms, 75 k-points): 7 s on 4 vCPUs (Intel Xeon).", "Our DFT code, HSE06 single point with band energies (8 atoms, 75 k-points, bands at 4 k-points): 22 s on 16 vCPUs (Intel Xeon).", "Our DFT code, r²SCAN single point with band energies (8 atoms, 147 k-points, bands at 4 k-points): 7 s on 4 vCPUs (Intel Xeon).", "Our DFT code, r²SCAN DFPT Γ-point phonons, permittivity and Born charges with their ground state (8 atoms, 5×5×5 k-mesh, further k-points of its own for the field's response): 21 s on 16 vCPUs (AMD EPYC).", "pydefect, finite-size charge corrections, 16 runs: 1 to 4 s each on 4 vCPUs (AMD EPYC), summing to 40 s.", "Its runs, timed or not, include those on the perfect crystal, and any on an element, but not those behind its hull of competing phases."]}}